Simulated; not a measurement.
{"formula": "SrCuCrS3", "space_group": "Cmcm", "property": "lattice thermal conductivity", "of": {"temperature_K": 300}, "method": {"name": "the phonons' Boltzmann equation with three-phonon, four-phonon and isotope scattering but none by spins, and wave-like tunnelling between branches, on forces from r²SCAN", "program": "The DFT code, phono3py 4.13 and FourPhonon 1.3, with our own scripts for the force constants", "known_error": "In our test of r²SCAN near 300 K on 44 crystals that are bonded in three dimensions, it lay typically 13% above single crystals' measured values and 50% above polycrystals', and one in ten was off by a factor of 2. None of those was a metal or a magnet, or held hydrogen."}, "notes": ["The crystal is taken as perfectly ordered, and any mixing of its elements on one kind of site, as in a solid solution, would usually lower the conductivity, and greatly if their masses differ widely.", "The conductivity is a mean over directions, for the perfect lattice as it is at 0 K, whether or not that survives to this temperature.", "The forces are those of the ferromagnetic state that was calculated, at 0 K. Heat that the spins carry is left out, and so is their scattering of phonons. That scattering would lower the lattice's part, above all where the spins are disordered. In our test at 300 K, MnF₂, MnO and MnTe, and NiO and Fe₂O₃ with a U, came out at 0.7 to 1.4 times their measured conductivities, but Cr₂O₃ at 3.4 times.", "The strongest bonds set the cubic forces' share, which says little of a loosely held atom.", "The carriers' medians are weighted by the heat that each mode carries, and that of the free path needn't be the product of the other two. These medians follow whichever modes still carry the heat, so more scattering can raise them.", "The carriers' speed along a direction is only its part that way, and the figures that name no direction are of the mean.", "Branches are counted from the lowest at each wavevector.", "The phonons' mesh has 750 wavevectors, and a listed mode's share of the heat is that of all its equivalent wavevectors together. The modes nearest Γ also stand for the longer waves that the mesh misses, so their shares, and those of the lowest frequencies, depend on the mesh.", "Tunnelling between branches is in the conductivity, and is left out of the shares of the heat and of the medians.", "An element's sites are numbered in the order in which the structure lists them.", "The heat capacity and the diffusivity too are the vibrations' alone.", "Wavevectors q are in the reciprocal axes of the conventional cell.", "The remaining notes are on the crystal's structure and ground state.", "r²SCAN can choose the wrong magnetic order, or give one to a crystal that really has none."], "caution": "Some of these results are doubtful; see the notes after them.", "structure": {"cell": {"a": 3.764, "b": 12.64, "c": 9.422}, "sites": [["Sr", "4c", 0, 0.25, 0.25], ["Cu", "4c", 0, 0.5322, 0.25], ["Cr", "4a", 0, 0, 0], ["S", "4c", 0, 0.9309, 0.25], ["S", "8f", 0, 0.3733, 0.5459]], "relaxed_in": "r²SCAN", "starting_structure": "a calculated one from the Open Quantum Materials Database"}, "values": {"conductivity_W_per_m_K": 3.8, "conductivity_by_axis_W_per_m_K": {"a": 5.8, "b": 2.8, "c": 2.7}, "isotopically_pure_conductivity_W_per_m_K": 3.8, "conductivity_in_100_nm_grains_W_per_m_K": 2.8, "conductivity_by_axis_within_one_100_nm_grain_W_per_m_K": {"a": 4.4, "b": 1.9, "c": 2.1}, "frequency_below_which_heat_is_carried_in_100_nm_grains_cm-1": {"50%": 77, "90%": 181}, "percent_of_heat_by_the_lowest_three_branches_in_100_nm_grains": 48, "lattice_thermal_diffusivity_mm2_per_s": 1.9, "isochoric_heat_capacity_MJ_per_m3_K": 2.04, "heat_carriers": {"median_free_path_nm": 19, "median_speed_km_per_s": 2.7, "median_lifetime_ps": 7.4, "percent_of_heat_capacity_that_carries_half_the_heat": 1.3}, "heat_carriers_along_the_best_direction": {"median_speed_km_per_s": 2.3, "median_lifetime_ps": 5.7, "percent_of_heat_capacity_that_carries_half_the_heat": 1.4}, "heat_carriers_along_the_worst_direction": {"median_speed_km_per_s": 2.0, "median_lifetime_ps": 7.5, "percent_of_heat_capacity_that_carries_half_the_heat": 0.62}, "frequency_below_which_heat_is_carried_cm-1": {"50%": 66, "90%": 167}, "percent_of_heat_by_frequency_cm-1": {"0 to 25": 7, "25 to 50": 30, "50 to 75": 22, "75 to 100": 14, "100 to 125": 7, "125 to 150": 6, "150 to 175": 4, "175 to 200": 4, "200 to 225": 1, "over 225": 4}, "percent_of_heat_by_branch": {"1": 16, "2": 18, "3": 25, "4": 5, "5": 6, "6": 3, "7 to 36": 27}, "modes_that_carry_the_most_heat": [{"branch": 3, "at": "q = (1/15, 0, 0)", "equivalent_wavevectors": 2, "frequency_cm-1": 35, "speed_km_per_s": 5.8, "lifetime_ps": 55, "percent_of_heat": 4.4}, {"branch": 3, "at": "q = (0, 1/5, 0)", "equivalent_wavevectors": 2, "frequency_cm-1": 26, "speed_km_per_s": 4.8, "lifetime_ps": 78, "percent_of_heat": 3.8}, {"branch": 2, "at": "q = (1/15, 1/5, 0)", "equivalent_wavevectors": 4, "frequency_cm-1": 24, "speed_km_per_s": 2.9, "lifetime_ps": 71, "percent_of_heat": 2.5}, {"branch": 3, "at": "q = (1/15, 1/5, 1/5)", "equivalent_wavevectors": 8, "frequency_cm-1": 54, "speed_km_per_s": 4.8, "lifetime_ps": 11, "percent_of_heat": 1.9}, {"branch": 3, "at": "q = (1/15, 1/5, 0)", "equivalent_wavevectors": 4, "frequency_cm-1": 45, "speed_km_per_s": 5.5, "lifetime_ps": 15, "percent_of_heat": 1.8}, {"branch": 3, "at": "q = (1/15, 0, 1/5)", "equivalent_wavevectors": 4, "frequency_cm-1": 48, "speed_km_per_s": 4.8, "lifetime_ps": 15, "percent_of_heat": 1.6}, {"branch": 1, "at": "q = (0, 1/5, 1/5)", "equivalent_wavevectors": 4, "frequency_cm-1": 27, "speed_km_per_s": 3.0, "lifetime_ps": 35, "percent_of_heat": 1.4}, {"branch": 1, "at": "q = (1/15, 1/5, 1/5)", "equivalent_wavevectors": 8, "frequency_cm-1": 30, "speed_km_per_s": 2.7, "lifetime_ps": 23, "percent_of_heat": 1.3}], "heat_capacity_weighted_anharmonic_linewidth_percent_of_frequency": 2.1, "cubic_forces_at_classical_thermal_displacements_percent_of_harmonic": 21, "four_phonon_percent_of_heat_carrying_phonons_scattering": 10, "tunnelling_percent_of_conductivity": 4}, "ground_state": {"method": "r²SCAN", "program": "dft", "energy_above_hull_meV_per_atom": 48, "magnetic_order": "ferromagnetic"}, "notes_on_the_results": {"notes": ["The force constants were fitted to the forces in 118 randomly displaced supercells, without the long-range forces of Born charges, which couldn't be calculated.", "The conductivity would be 12% higher without four-phonon scattering, and 1% lower in the relaxation-time approximation.", "Our own correction for the longest sound waves, which phono3py's mesh samples poorly, gives 10% of the conductivity.", "The grains' walls are taken to scatter every phonon. The conductivity in grains includes 0.17 W/(m K) of tunnelling, which was calculated again with the walls' scattering added to the modes' widths. The values by axis within one grain include tunnelling.", "Tunnelling isn't calculated again for the mean values without four-phonon scattering and with one isotope of each element, but is held at 0.17 W/(m K).", "By the fitted force constants, the lowest optical mode at Γ is 68 cm⁻¹, moving the atoms mostly along a, with 48% of its kinetic energy on Cu, 39% on Sr and 13% on S (13% on S1); and the lowest mode of the waves that double the cell, at q = (0, 0, 1/2), is 44 cm⁻¹, moving the atoms mostly along b, with 35% of its kinetic energy on Sr, 28% on S (18% on S2), 23% on Cu and 14% on Cr. A mode can be low because its atoms are heavy, so these shares needn't show which atom is held most loosely.", "A separate calculation of its harmonic spectrum, by frozen waves, found no imaginary mode at its own wavevectors.", "The remaining notes are on the crystal's structure and ground state.", "Without a U, the gap in r²SCAN of a compound with moments on an open d shell can be several times too narrow."]}, "run_times": {"this_property": ["Drawing of randomly displaced supercells: 1 s on 4 vCPUs (AMD EPYC).", "r²SCAN single point, 122 runs (spin-polarised): from 23 s (36 atoms, 3×3×3 k-mesh) to 3.3 min (60 atoms, 48 k-points) on 16 vCPUs (AMD EPYC), summing to 2.1 h.", "PBEsol+U single point, 12 runs (12 atoms, spin-polarised): from 8 s (24 k-points, light settings) to 17 s (40 k-points) on 4 vCPUs (AMD EPYC), summing to 2.4 min.", "PBEsol+U single point (12 atoms, 432 k-points, spin-polarised): 16 s on 16 vCPUs (AMD EPYC).", "PBEsol+U search for the lowest filling of the orbitals, 2 runs (12 atoms, 12 k-points, spin-polarised, light settings): 7 to 8 s each on 4 vCPUs (AMD EPYC).", "PBEsol+U relaxation (12 atoms, 160 k-points, spin-polarised, 6 steps): 20 s on 16 vCPUs (AMD EPYC).", "PBEsol+U single point with band energies, 3 runs (12 atoms, 432 k-points, spin-polarised): from 14 s (bands at 17 k-points) to 21 s (bands at 187 k-points) on 16 vCPUs (AMD EPYC), summing to 49 s.", "phono3py and FourPhonon, phonon Boltzmann transport with three-phonon scattering and randomly sampled four-phonon processes, after a fit of force constants to given forces (12 atoms, 750 three-phonon q-points): 3.4 min on 16 vCPUs (AMD EPYC).", "Together these used 35 vCPU-hours."]}}